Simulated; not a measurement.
{"material": "amorphous Si₆₆Y₃₄ oxynitride with 58% N", "family": "silicate glasses and oxynitrides", "design": {"base": "Si", "second": "Y", "second_percent": 34, "third": null, "third_percent": 0, "fourth": null, "fourth_percent": 0, "nitrogen": 58}, "nominal_atomic_percent": {"N": 34.02, "O": 24.63, "Si": 27.29, "Y": 14.06}, "method": "One cell of this glass, which learned potentials quenched from the melt and DFT then relaxed. One cell's values scatter about the glass's. Springs kept the hot anions from pairing. So fast a quench leaves more disorder than a real glass has, and the composition may really crystallise or unmix. VASP then calculated the cells in r²SCAN+rVV10 at one k-point, without spin. A cell counts as relaxed if no force is over 0.15 eV/Å. A learned potential proposes how the ions follow a strain or a field, and directions in which it slides are pinned. That can leave one cell's modulus a fifth too high. The moduli are Voigt's averages, an upper bound. Neighbours are counted within 1.32 times the cation's usual distance to its three nearest anions, and their means are over the cations. The mean bond length averages each kind of bond's median. The formation energy is from the elements' crystals and molecules, whose runs had their own cutoff and k-meshes, with no correction. The electrons' responses are plain r²SCAN's. The spectrum is of independent electrons on a finer mesh, with the empty bands raised by HSE06's shift. Tauc's line is fitted where α is 30,000 to 200,000 per cm, and no gap is given where it ends well below the cells' lowest transitions. The index is at 633 nm, from ε∞ in a finite field, with that spectrum's dispersion.", "check_against_measurements": {"summary": "Against measurements on dense films and bulk glasses of oxides and oxynitrides, this method's mean error, and its root-mean-square error in a change, were: density 1% low and 5% (45 cases); Young's modulus 18% low and 21% (29 cases); index 1% high and 3% (34 cases); dielectric constant κ 3% low and 37% (76 cases); Tauc gap 13% low and 23% (31 cases, and 1 with no value). Over amorphous materials of all sorts, they were 1% high and 2% for 50 bond lengths, and 1% high and 13% for 53 coordination numbers. No formation energy or thermal conductivity was compared.", "properties": {"density": {"bar": "met", "least_change_taken_as_resolved": "12%"}, "Young's modulus": {"bar": "missed, with an error in a change of 21% (23% among films), against a bar of 11% and 64% for predicting no change", "least_change_taken_as_resolved": "26%"}, "refractive index": {"bar": "missed, with an error in a change of 4.1% among films, against a bar of 3.5% and 19% for predicting no change", "least_change_taken_as_resolved": "7%"}, "dielectric constant κ": {"bar": "missed, with an error in a change of 37% (45% among films), against a bar of 15% and 90% for predicting no change", "least_change_taken_as_resolved": "45%"}, "Tauc gap": {"bar": "missed, with an error in a change of 23%, against a bar of 9% and 39% for predicting no change", "least_change_taken_as_resolved": "26%"}, "mean bond length": {"bar": "missed, with an error in a change of 2.7% among films, against a bar of 2% and 22% for predicting no change", "least_change_taken_as_resolved": "4%"}, "mean coordination number": {"bar": "missed, with an error in a change of 13% (15% among films), against a bar of 10% and 69% for predicting no change", "least_change_taken_as_resolved": "17%"}}}, "atoms_in_the_cell": {"N": 34, "O": 26, "Si": 28, "Y": 14}, "density_g_per_cm3": 3.786, "youngs_modulus_gpa": 130.904, "mean_coordination": 4.714, "mean_bond_length_angstrom": 1.986, "formation_energy_ev_per_atom": -2.156, "static_dielectric_constant": 12.261, "refractive_index": 1.992, "tauc_gap_ev": 4.484, "bulk_modulus_gpa": 107.861, "shear_modulus_gpa": 50.436, "electronic_dielectric_constant": 3.841, "hse06_gap_between_levels_at_gamma_ev": 3.958, "failures": [], "structure_from_the_learned_potential": {"cubic_cell_side_angstrom": 10.87, "positions_angstrom": {"N": [[6.995, 4.998, 9.521], [3.524, 1.044, 7.434], [2.831, 6.927, 5.66], [0.766, 0.696, 9.001], [8.903, 0.742, 6.913], [5.259, 2.028, 0.505], [7.582, 0.603, 1.558], [0.255, 2.886, 10.772], [4.723, 4.609, 1.387], [5.105, 6.209, 7.303], [6.089, 1.532, 6.331], [2.415, 2.911, 9.096], [2.271, 5.44, 3.068], [8.097, 6.083, 2.355], [6.136, 2.875, 2.878], [7.932, 1.345, 4.34], [10.621, 0.591, 1.124], [4.281, 4.746, 4.768], [1.174, 9.319, 6.337], [10.21, 7.992, 9.389], [4.645, 9.852, 0.481], [0.356, 6.935, 6.926], [3.268, 2.751, 2.793], [9.462, 5.258, 10.497], [9.118, 0.423, 10.033], [4.104, 5.167, 9.512], [3.132, 0.583, 10.199], [3.752, 7.124, 0.647], [9.045, 9.202, 1.355], [10.514, 6.032, 4.03], [5.09, 3.443, 7.951], [10.563, 4.469, 2.057], [7.134, 5.876, 5.101], [8.942, 3.124, 8.587]], "O": [[0.836, 5.021, 8.862], [6.913, 9.987, 5.787], [5.765, 0.117, 3.45], [2.103, 4.905, 0.191], [8.066, 8.182, 4.131], [5.694, 0.856, 9.089], [0.301, 2.389, 6.727], [0.47, 9.483, 3.847], [9.053, 5.791, 7.846], [2.863, 4.688, 7.112], [8.518, 3.101, 0.783], [3.128, 9.416, 4.298], [10.663, 2.06, 4.106], [1.83, 9.089, 10.834], [6.522, 7.9, 0.553], [5.801, 7.515, 3.296], [9.058, 3.268, 5.905], [4.841, 8.767, 6.781], [8.982, 8.272, 7.013], [2.724, 7.742, 8.19], [1.797, 3.442, 4.934], [8.584, 3.797, 3.597], [5.144, 8.064, 9.279], [1.797, 0.733, 4.902], [0.594, 7.041, 1.53], [2.275, 10.764, 1.841]], "Si": [[7.245, 6.767, 3.709], [2.995, 4.096, 3.803], [9.898, 3.95, 0.575], [5.592, 5.023, 8.626], [9.342, 5.169, 3.12], [0.989, 2.067, 5.275], [1.345, 3.909, 9.925], [9.443, 2.309, 7.226], [9.003, 10.837, 0.888], [10.691, 1.186, 10.332], [4.979, 8.173, 0.05], [1.818, 7.797, 6.731], [9.895, 7.207, 7.952], [2.41, 1.187, 8.775], [0.719, 5.781, 2.611], [5.079, 1.712, 7.683], [3.838, 5.651, 6.128], [7.503, 0.625, 5.922], [4.712, 2.943, 1.869], [9.111, 2.52, 4.427], [3.763, 5.435, 0.322], [4.372, 7.724, 7.915], [3.522, 3.948, 8.443], [1.689, 9.929, 4.853], [6.816, 1.302, 2.936], [8.645, 4.741, 9.072], [2.9, 10.204, 0.444], [4.798, 0.668, 10.537]], "Y": [[8.689, 7.363, 0.207], [6.881, 9.349, 2.308], [6.905, 7.791, 6.291], [10.143, 10.118, 8.196], [0.412, 9.328, 1.689], [3.66, 7.164, 3.413], [1.315, 1.909, 2.049], [6.35, 3.766, 5.004], [1.401, 7.035, 10.166], [10.131, 8.028, 5.02], [0.659, 4.833, 6.575], [7.476, 1.912, 10.103], [4.697, 10.612, 5.491], [6.896, 4.591, 1.129]]}}, "structure_relaxed_by_dft": {"cubic_cell_side_angstrom": 10.864, "positions_angstrom": {"N": [[6.997, 5.012, 9.506], [3.509, 1.079, 7.409], [2.819, 6.921, 5.652], [0.756, 0.711, 8.984], [8.908, 0.741, 6.898], [5.246, 2.016, 0.487], [7.578, 0.607, 1.555], [0.254, 2.882, 10.779], [4.727, 4.596, 1.366], [5.088, 6.214, 7.288], [6.094, 1.543, 6.323], [2.414, 2.916, 9.103], [2.282, 5.441, 3.056], [8.09, 6.086, 2.372], [6.132, 2.871, 2.871], [7.93, 1.337, 4.34], [10.616, 0.587, 1.131], [4.285, 4.722, 4.767], [1.207, 9.336, 6.343], [10.2, 7.982, 9.393], [4.648, 9.842, 0.458], [0.356, 6.949, 6.924], [3.267, 2.753, 2.766], [9.456, 5.247, 10.496], [9.112, 0.417, 10.031], [4.102, 5.172, 9.505], [3.13, 0.557, 10.157], [3.761, 7.123, 0.663], [9.038, 9.192, 1.368], [10.518, 6.024, 4.049], [5.085, 3.452, 7.939], [10.547, 4.474, 2.072], [7.15, 5.868, 5.112], [8.931, 3.115, 8.592]], "O": [[0.825, 5.015, 8.849], [6.907, 9.984, 5.783], [5.759, 0.119, 3.446], [2.099, 4.917, 0.185], [8.058, 8.181, 4.14], [5.689, 0.854, 9.064], [0.313, 2.387, 6.735], [0.463, 9.486, 3.844], [9.069, 5.771, 7.832], [2.846, 4.682, 7.094], [8.511, 3.098, 0.787], [3.124, 9.401, 4.276], [10.659, 2.052, 4.122], [1.825, 9.069, 10.813], [6.523, 7.881, 0.563], [5.789, 7.511, 3.328], [9.065, 3.267, 5.911], [4.823, 8.783, 6.784], [8.959, 8.268, 7.023], [2.719, 7.735, 8.191], [1.797, 3.447, 4.918], [8.576, 3.788, 3.603], [5.148, 8.042, 9.277], [1.809, 0.738, 4.872], [0.604, 7.038, 1.542], [2.282, 10.735, 1.826]], "Si": [[7.241, 6.76, 3.721], [3.006, 4.095, 3.786], [9.895, 3.946, 0.589], [5.587, 5.027, 8.614], [9.335, 5.171, 3.142], [1.008, 2.069, 5.285], [1.335, 3.907, 9.924], [9.45, 2.303, 7.233], [9.001, 10.828, 0.894], [10.685, 1.188, 10.332], [4.981, 8.166, 0.053], [1.823, 7.801, 6.726], [9.888, 7.202, 7.949], [2.401, 1.201, 8.755], [0.724, 5.771, 2.625], [5.071, 1.724, 7.663], [3.83, 5.647, 6.11], [7.5, 0.626, 5.919], [4.717, 2.932, 1.854], [9.105, 2.514, 4.433], [3.758, 5.436, 0.32], [4.367, 7.719, 7.911], [3.508, 3.953, 8.431], [1.689, 9.923, 4.846], [6.815, 1.302, 2.932], [8.645, 4.735, 9.068], [2.902, 10.184, 0.418], [4.786, 0.66, 10.512]], "Y": [[8.69, 7.357, 0.216], [6.884, 9.338, 2.326], [6.888, 7.803, 6.285], [10.119, 10.113, 8.209], [0.421, 9.305, 1.689], [3.639, 7.199, 3.383], [1.31, 1.855, 2.111], [6.364, 3.754, 5.014], [1.39, 7.022, 10.149], [10.115, 8.031, 5.018], [0.634, 4.843, 6.558], [7.459, 1.904, 10.111], [4.686, 10.607, 5.475], [6.898, 4.606, 1.123]]}}, "run_times": ["melt and quench on the learned potential PET-MAD-S 1.6 (with VASP's single points, to correct its pressure), 6 runs (99 to 102 atoms): 5,504 to 9,431 s each on 4 vCPUs (AMD EPYC).", "r²SCAN+rVV10 relaxation in VASP, 6 runs (99 to 102 atoms): 319 to 901 s each on 16 vCPUs (AMD EPYC).", "r²SCAN response to a field in VASP, 4 runs (99 to 102 atoms): 713 to 2,649 s each on 16 vCPUs (AMD EPYC, Intel Xeon).", "r²SCAN+rVV10 force constants in VASP, 4 runs (99 to 102 atoms): 478 to 665 s each on 16 vCPUs (AMD EPYC).", "r²SCAN+rVV10 elastic constants in VASP, 6 runs (99 to 102 atoms): 788 to 1,939 s each on 16 vCPUs (AMD EPYC).", "HSE06 levels in VASP, 4 runs (99 to 102 atoms): 165 to 353 s each on 16 vCPUs (AMD EPYC).", "r²SCAN optical spectrum in VASP, 4 runs (99 to 102 atoms): 395 to 830 s each on 16 vCPUs (AMD EPYC, Intel Xeon)."]}